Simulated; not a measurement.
{"formula": "Sr2PuCl8", "space_group": "C2/m", "property": "electric field gradients and quadrupole couplings", "method": {"name": "r²SCAN+U (U = 1 eV on Pu)", "program": "dft", "known_error": "In our tests on 74 crystals, none a known magnet or with a U, 83 quadrupole couplings lay typically 10% from the measured ones, but small ones can be far off, and in four salts with nearly degenerate d orbitals Fe's Mössbauer splittings were mostly 1.6 to 3 times too large."}, "notes": ["The gradients are for atoms at rest. Vzz is the tensor's principal value of largest size. A coupling is the size of eQVzz/h, for the isotope's tabulated quadrupole moment Q (Stone, IAEA, INDC(NDS)-0833, 2021). A site's number counts its element's sites in the structure's order.", "Spin–orbit coupling is left out, which can move the gradients at and beside Pu. In our tests it moved some heavy elements' by next to nothing, and Bi's in Bi₂Se₃ by over half.", "The gradients are those of the magnetic state, whose order, uneven filling of the orbitals or slight distortion can give a site a gradient or an asymmetry that the structure's symmetry forbids. Where it makes a site's atoms differ, the largest is given. An NQR line leaves out the hyperfine field of that order, which would split it.", "The remaining notes are on the crystal's structure and ground state.", "r²SCAN+U can choose the wrong magnetic order, or give one to a crystal that really has none."], "caution": "Some of these results are doubtful; see the notes after them.", "values": {"sites": {"Sr": {"Vzz_1e21_V_per_m2": -3.01, "asymmetry": 0.99, "isotope": "87Sr", "quadrupole_coupling_size_MHz": 22.2, "highest_NQR_line_MHz": 3.38}, "Pu": {"Vzz_1e21_V_per_m2": null}, "Cl1": {"Vzz_1e21_V_per_m2": 7.8, "asymmetry": 0.04, "Vzz_axis": "towards a neighbouring Pu", "isotope": "35Cl", "quadrupole_coupling_size_MHz": 15.4, "highest_NQR_line_MHz": 7.7}, "Cl2": {"Vzz_1e21_V_per_m2": 3.36, "asymmetry": 0.9, "Vzz_axis": "along c (towards a neighbouring Sr)", "isotope": "35Cl", "quadrupole_coupling_size_MHz": 6.63, "highest_NQR_line_MHz": 3.74}, "Cl3": {"Vzz_1e21_V_per_m2": 6.75, "asymmetry": 0.84, "Vzz_axis": "at 13° to its shortest bond (to Pu)", "isotope": "35Cl", "quadrupole_coupling_size_MHz": 13.3, "highest_NQR_line_MHz": 7.42}}}, "structure": {"cell": {"a": 12.428, "b": 9.423, "c": 5.917, "beta": 109.17}, "sites": [["Sr", "4i", 0.3464, 0, 0.6323], ["Pu", "2a", 0, 0, 0], ["Cl", "4i", 0.128, 0, 0.7406], ["Cl", "4i", 0.4097, 0, 0.1893], ["Cl", "8j", 0.1469, 0.1874, 0.257]], "relaxed_in": "r²SCAN+U (U = 1 eV on Pu)", "starting_structure": "a calculated one from the Alexandria database"}, "ground_state": {"method": "r²SCAN+U", "program": "dft", "energy_above_hull_meV_per_atom": 32, "magnetic_order": "ferromagnetic", "kind_of_order_is_decided_in_this_method": false}, "notes_on_the_results": {"notes": ["In 10²¹ V/m², Vzz comes out as −42.1 (asymmetry 0.16) at Pu. That isn't given as a value, since the f shell may be partly filled, and this calculation can't be relied on for which of its orbitals are filled.", "By Löwdin's projections, Cl1's p orbital along the axis of Vzz holds 1.69 electrons, and the two across it 1.82 each on average; Cl2's p orbital along the axis of Vzz holds 1.81 electrons, and the two across it 1.86 each on average; Cl3's p orbital along the axis of Vzz holds 1.71 electrons, and the two across it 1.83 each on average. These counts move charge from anions to cations, so they compare only between sites with like neighbours, and to about 0.03 electron. In our tests an imbalance of under 0.2 electron followed the gradient poorly.", "Where the asymmetry is near 1, Vzz's sign and axis say little.", "The remaining notes are on the crystal's structure and ground state.", "The ground state's moments on plutonium are the spins alone, without the orbital moments that spin–orbit coupling brings. The real moments on plutonium, and their order, may be quite different, or they may vanish.", "The magnetic order is undecided, since the lowest states are too close to rank with confidence.", "The gap depends on the order: in r²SCAN+U and on the same k-points, another state, with opposed spins and no net moment, has a gap that is 0.08 eV wider.", "The electrons with a U may settle in several states, and this is the lowest that a search found in this cell."]}, "run_times": {"this_property": ["r²SCAN+U single point with electric field gradients (11 atoms, 120 k-points, spin-polarised): 35 s on 16 vCPUs (Intel Xeon).", "r²SCAN+U single point (11 atoms, 120 k-points, spin-polarised): 32 s on 16 vCPUs (Intel Xeon).", "Together these used 18 vCPU-minutes."]}}